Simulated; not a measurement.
{"formula": "V2Ni13", "space_group": "P-1", "property": "Bader charges", "method": {"name": "r²SCAN, with Bader's analysis of the density", "program": "our DFT code", "known_error": "In our tests on over 100 crystals, our DFT code's and VASP's mean charges of an element differed by 0.01 e in the median, and by about 0.3 e at most, in perchlorates, where our DFT code's match a calculation with all the electrons."}, "notes": ["Sites are numbered by element in the order of the structure's list, and are given only where an element's atoms differ by 0.05 e or more.", "A Bader charge is not an oxidation state: in a salt it's usually smaller, and in an alloy it also counts how the atoms share the space.", "Our own script averages the atoms' charges, and gives any maximum of the density on a bond between two like atoms of a non-metal or metalloid to those atoms.", "Electrons between the atoms, as in an electride, count as an atom's unless the density has a maximum there.", "The remaining notes are on the crystal's structure and ground state.", "r²SCAN can give a metal moments that are too large, or that the real one lacks, and can choose the wrong order."], "values": {"mean_charges_e": {"V": 1.15, "Ni": -0.18}, "charges_of_unlike_sites_e": {"Ni1": -0.18, "Ni2": -0.09, "Ni3": -0.2, "Ni4": -0.29, "Ni5": -0.3, "Ni6": -0.09, "Ni7": -0.09}, "mean_basin_volumes_Å3": {"V": 9.0, "Ni": 10.9}}, "structure": {"cell": {"a": 4.293, "b": 6.047, "c": 6.53, "alpha": 72.31, "beta": 83.32, "gamma": 89.53}, "sites": [["V", "2i", 0.1997, 0.4052, 0.8011], ["Ni", "1a", 0, 0, 0], ["Ni", "2i", 0.067, 0.1331, 0.6046], ["Ni", "2i", 0.1319, 0.2673, 0.2029], ["Ni", "2i", 0.2675, 0.5338, 0.3982], ["Ni", "2i", 0.3327, 0.67, 0.9949], ["Ni", "2i", 0.3978, 0.7996, 0.5978], ["Ni", "2i", 0.4706, 0.9319, 0.2012]], "relaxed_in": "r²SCAN", "starting_structure": "a calculated one from the Alexandria database"}, "ground_state": {"method": "r²SCAN", "program": "our DFT code", "energy_above_hull_meV_per_atom": 26, "magnetic_order": "ferromagnetic"}, "run_times": {"this_property": ["Our DFT code, r²SCAN single point with Bader charges (15 atoms, 576 k-points, spin-polarised): 3.3 min on 16 vCPUs (AMD EPYC)."]}}